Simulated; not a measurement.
{"formula": "Hf2TaRu5Si2", "space_group": "P4/mbm", "property": "electric field gradients and quadrupole couplings", "method": {"name": "r²SCAN", "program": "dft", "known_error": "In our tests on 74 crystals, 83 quadrupole couplings of various elements lay typically 10% from the measured ones, and within 25% four times in five, though small ones can be far off."}, "notes": ["The gradients are for atoms at rest. Vzz is the tensor's principal value of largest size. A coupling is the size of eQVzz/h, for the isotope's tabulated quadrupole moment Q (Stone, IAEA, INDC(NDS)-0833, 2021). A site's number counts its element's sites in the structure's order.", "Spin–orbit coupling is left out, which can move the gradients at and beside Hf and Ta. In our tests it moved some heavy elements' by next to nothing, and Bi's in Bi₂Se₃ by over half."], "caution": "Some of these results are doubtful; see the notes after them.", "structure": {"cell": {"a": 9.606, "c": 3.308}, "sites": [["Hf", "4g", 0.1735, 0.6735, 0], ["Ta", "2a", 0, 0, 0], ["Ru", "2c", 0, 0.5, 0.5], ["Ru", "8j", 0.071, 0.2088, 0.5], ["Si", "4g", 0.3761, 0.8761, 0]], "relaxed_in": "r²SCAN", "starting_structure": "a guess, made by putting other elements into another crystal's structure, and relaxing or resizing it with learned potentials"}, "values": {"sites": {"Hf": {"Vzz_1e21_V_per_m2": 9.86, "asymmetry": 0.64, "Vzz_axis": "at right angles to c", "isotope": "177Hf", "quadrupole_coupling_size_MHz": 803, "highest_NQR_line_MHz": 165}, "Ta": {"Vzz_1e21_V_per_m2": -1.2, "asymmetry": 0.0, "isotope": "181Ta", "quadrupole_coupling_size_MHz": 91.8, "highest_NQR_line_MHz": 19.7}, "Ru1": {"Vzz_1e21_V_per_m2": 7.73, "asymmetry": 0.23, "isotope": "101Ru", "quadrupole_coupling_size_MHz": 86.0, "highest_NQR_line_MHz": 25.5}, "Ru2": {"Vzz_1e21_V_per_m2": 9.26, "asymmetry": 0.71, "isotope": "101Ru", "quadrupole_coupling_size_MHz": 103, "highest_NQR_line_MHz": 28.6}, "Si": {"Vzz_1e21_V_per_m2": -1.26, "asymmetry": 0.21}}}, "ground_state": {"method": "r²SCAN", "program": "dft", "energy_above_hull_meV_per_atom": 0, "magnetic_order": "none"}, "notes_on_the_results": {"notes": ["At Ta, Ru1, Ru2 and Si, a coarser mesh of k-points may change the gradient by up to a quarter, or by 0.04 × 10²¹ V/m² where it is small."]}, "run_times": {"this_property": ["r²SCAN single point with electric field gradients, 2 runs (20 atoms): 18 s (288 k-points) and 34 s (600 k-points) on 16 vCPUs (Intel Xeon)."]}}